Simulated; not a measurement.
{"material": "amorphous Al₇₄Hf₂₆ oxide", "nominal_atomic_percent": {"Al": 28.14, "Hf": 9.89, "O": 61.98}, "how_its_cells_were_made": "The learned potential PET-MAD-S 1.6 cooled 6 melts of about 100 atoms (starting temperature 3600 to 4300 K) at 80 to 96 K/ps, with its pressure corrected to DFT's, to 45% of their starting temperature, and then to 300 K in a few ps. VASP, in r²SCAN+rVV10 without spin, then relaxed each glass's atoms and volume at 0 K. Springs kept the hot anions from pairing. So fast a quench leaves more disorder than a real glass has, and the composition may really crystallise or unmix.", "cell": "Number 5 of 6. One cell's values scatter about the glass's.", "atoms_in_the_cell": {"Al": 28, "Hf": 9, "O": 60}, "structure": {"method": "A learned potential's quench, last relaxed in r²SCAN+rVV10 by our DFT code.", "cubic_cell_side_angstrom": 10.183, "positions_angstrom": {"Al": [[8.74, 5.2, 8.02], [8.62, 1.1, 7.2], [7.11, 5.11, 5.36], [1.79, 1.24, 8.11], [2.01, 0.38, 2.95], [4.27, 5.24, 6.56], [6.44, 1.33, 0.31], [1.27, 8.87, 0.67], [6.28, 3.32, 7.84], [1.54, 3.04, 3.7], [5.86, 7.68, 5.18], [4.02, 4.86, 3.93], [9.65, 3.93, 1.3], [9.63, 0.75, 4.31], [9.6, 5.14, 3.75], [7.02, 6.85, 2.19], [3.61, 2.38, 6.08], [7.64, 9.14, 9.88], [4.43, 5.34, 1.35], [6.11, 0.81, 5.71], [7.94, 8.17, 6.75], [2.74, 2.64, 0.57], [9.44, 1.03, 1.32], [0.06, 3.17, 9.14], [0.35, 8.08, 3.62], [7.47, 2.74, 3.08], [7.1, 4.38, 10.16], [0.32, 2.88, 6.38]], "Hf": [[3.9, 9.92, 9.79], [2.29, 5.65, 9.56], [3.78, 8.23, 3.08], [9.42, 6.91, 0.53], [3.35, 9.25, 6.68], [5.61, 6.89, 8.84], [1.25, 5.82, 6.22], [0.49, 8.63, 7.97], [4.61, 1.97, 2.87]], "O": [[7.52, 4.42, 6.9], [7.46, 6.87, 5.52], [1.88, 7.64, 6.8], [8.84, 1.56, 2.93], [6.28, 2.75, 9.56], [7.1, 8.22, 8.38], [4.74, 3.48, 6.86], [6.92, 1.6, 7.15], [1.95, 8.85, 3.74], [0.26, 6.52, 4.52], [4.34, 0.79, 5.77], [3.56, 0.8, 8.13], [3.6, 6.2, 2.74], [0.19, 4.39, 7.52], [8.69, 6.13, 2.42], [4.17, 8.26, 5.08], [2.99, 5.49, 5.28], [0.7, 0.07, 1.71], [6.37, 1.75, 1.99], [8.07, 4.23, 4.15], [3.82, 0.16, 3.11], [2.39, 2.2, 2.26], [2.82, 5.32, 7.73], [0.46, 4.14, 2.7], [1.22, 7.36, 9.62], [4.16, 8.48, 8.36], [8.98, 9.56, 7.18], [9.43, 9.24, 4.25], [7.64, 8.01, 1.06], [9.46, 6.88, 7.32], [5.85, 4.92, 8.78], [1.99, 2.4, 6.67], [0.53, 7.7, 1.88], [10.15, 2.44, 0.61], [5.89, 7.63, 3.32], [1.5, 10.05, 6.89], [8.55, 3.71, 9.1], [9.45, 8.71, 9.72], [5.24, 6.7, 6.91], [1.86, 2.69, 9.25], [3.11, 4.33, 0.66], [3.32, 3.11, 4.41], [0.31, 5.0, 0.11], [5.42, 5.2, 4.95], [6.16, 5.71, 1.11], [5.9, 9.85, 10.08], [0.63, 4.02, 5.05], [3.03, 8.87, 1.16], [4.14, 1.54, 0.65], [1.62, 9.92, 9.38], [6.61, 9.26, 5.82], [4.0, 6.53, 10.16], [10.07, 1.79, 7.99], [7.93, 3.73, 1.53], [1.11, 1.35, 4.15], [8.13, 0.63, 0.2], [9.21, 1.78, 5.68], [8.03, 6.0, 9.5], [4.8, 3.99, 2.55], [6.25, 2.0, 4.36]]}}, "density": {"method": "The volume that VASP's r²SCAN+rVV10 gave after the learned potential's quench.", "known_error": "It was 4% from the measured density (root mean square) in 45 oxide glasses and dense films.", "g_per_cm3": 5.22}, "thermal_conductivity": {"method": "Calculated by the harmonic theory of Allen and Feldman, in r²SCAN+rVV10 without spin, by our plane-wave PAW DFT code. That relaxed the cell's atoms again at its volume, to 0.003 eV/Å, and found its force constants by perturbation theory, at 500 eV and Γ. They were interpolated to 4×4×4 wavevectors, with the long-ranged forces of the Born charges. A mode's diffusivity sums its couplings to the others by the heat flux, and we gave that sum's delta function a Gaussian's standard deviation of 1.5 meV, which is four spacings of the lower half of the modes. The modes have Bose–Einstein statistics, and the structure is frozen at every temperature. Anharmonicity, the long free paths of sound waves, any electrons' heat and a film's interfaces are left out.", "known_error": "It usually reads low, and it failed its check on films. For about 55 bulk oxide glasses at room temperature, it gave a median 0.8 of the measured value, and 0.65 to 1.1 for eight in ten. About a quarter of those were measured as diffusivities, which we multiplied by our own heat capacities. For 19 oxide and nitride films the median was 0.8 too, but that range was 0.5 to 1.6, and it predicted the changes between one laboratory's films no better than assuming none. In–Zn and In–Ga–Zn oxides read 0.45 to 0.75, and no oxide of Hf or Zr could be checked. Other temperatures are nearly unchecked, and the cold values can be much lower still, as Si₃N₄'s was at 100 K.", "at_300_k_w_per_m_k": 1.13, "along_x_y_and_z_at_300_k_w_per_m_k": [1.06, 1.15, 1.17], "by_temperature_w_per_m_k": {"100 K": 0.404, "150 K": 0.655, "200 K": 0.858, "250 K": 1.01, "300 K": 1.13, "400 K": 1.27, "500 K": 1.36, "600 K": 1.41}}, "dielectric_response": {"method": "Perturbation theory in r²SCAN+rVV10 by our DFT code, on a shifted 2×2×2 mesh, with the ions' part from the harmonic modes at Γ. One soft mode can dominate that part in a cell.", "known_error": "These weren't themselves checked against measurements. In 356 oxide cells both constants were a median 2% above those of a method in VASP, whose static constant erred by about 25% against measured oxides. That one was 1.6 to 1.8 times too high for five of nine films with much La or Zr, and only 0.4 to 0.6 of the four highest measured constants, those of Nb₂O₅, SrTa₂O₆, LaLuO₃ and a bismuth borate.", "electronic_dielectric_constant": 3.3, "static_dielectric_constant": 11.7, "mean_born_charges_e": {"Al": 2.89, "Hf": 4.6, "O": -2.04}}, "run_times": ["r²SCAN+rVV10 relaxation, perturbation theory with a field and Allen–Feldman sums in our DFT code (97 atoms): 476 s on 16 vCPUs (AMD EPYC)."]}